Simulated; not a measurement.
{"formula": "MnAu4Ga", "space_group": "P-1", "property": "magnetic ground state among collinear orders", "method": {"name": "r²SCAN", "program": "dft", "known_error": "On metals of V to Ni other than oxides and halides in our tests, it told rightly whether a magnet has a net moment or is an antiferromagnet in 82 of 96, made strong magnets' net moments 14% too large on average, and gave moments to 13 of 22 that have no magnetic order. Its competing phases and elements may have used any of our builds. Put on one zero, their energies agreed within 0.13 meV per atom in nine of ten, but about one magnetic run in fifty ended in another state."}, "notes": ["The moments are spins alone, and a site's is that within a sphere whose radius is about 0.4 of its atom's shortest bond.", "The values with spin–orbit coupling rest on a further run, with no atom moved and the spins started along c. All the others leave it out.", "Plain r²SCAN's moments in the antiferromagnetic metals that we tested were about right where the measured ones are large, but 1 to 2 μB too high where those are about 2 μB or less. Plain r²SCAN also gives moments, small or large, to many metals that have no magnetic order."], "caution": "Some of these results are doubtful; see the notes after them.", "structure": {"cell": {"a": 5.678, "b": 5.634, "c": 7.068, "alpha": 88.62, "beta": 108.09, "gamma": 107.79}, "sites": [["Mn", "2i", 0.0588, 0.323, 0.3051], ["Au", "2i", 0.0386, 0.8251, 0.3477], ["Au", "2i", 0.2627, 0.518, 0.0122], ["Au", "2i", 0.2629, 0.017, 0.0289], ["Au", "2i", 0.4052, 0.6376, 0.6273], ["Ga", "2i", 0.4264, 0.1415, 0.67]], "relaxed_in": "r²SCAN", "starting_structure": "a calculated one from the Alexandria database"}, "values": {"magnetic_order": "antiferromagnetic", "kind_of_order_is_decided_in_this_method": true, "net_moment_μB_per_formula_unit": 0.0, "site_moments_μB": {"Mn": [4.22, -4.22]}, "with_spin_orbit": {"sizes_of_spin_moments_μB": {"Mn": 4.21}}, "without_it_on_the_same_k_points": {"sizes_of_spin_moments_μB": {"Mn": 4.22}}, "list_of_orders": [{"order": "the ground state's order (spins opposed in none of the Mn–Mn pairs at 3.89 Å, all at 4.60 Å, all at 4.62 Å and all at 4.81 Å)", "energy_meV_per_magnetic_atom": -48}, {"order": "spins opposed in none of the Mn–Mn pairs at 3.89 Å, all at 4.60 Å, none at 4.62 Å and none at 4.81 Å", "energy_meV_per_magnetic_atom": -36}, {"order": "spins opposed in none of the Mn–Mn pairs at 3.89 Å, none at 4.60 Å, none at 4.62 Å and all at 4.81 Å", "energy_meV_per_magnetic_atom": -27}, {"order": "spins opposed in none of the Mn–Mn pairs at 3.89 Å, all at 4.60 Å, none at 4.62 Å and all at 4.81 Å", "energy_meV_per_magnetic_atom": -21}, {"order": "spins opposed in all of the Mn–Mn pairs at 3.89 Å, none at 4.60 Å, none at 4.62 Å and none at 4.81 Å", "energy_meV_per_magnetic_atom": -14.5}, {"order": "parallel spins", "energy_meV_per_magnetic_atom": 0}]}, "ground_state": {"method": "r²SCAN", "program": "dft", "energy_above_hull_meV_per_atom": 53}, "notes_on_the_results": {"notes": ["By their coarse meshes of k-points, the list's energies can be several meV off.", "Spins are parallel out to 3.77 Å, and opposed in all of the Mn–Mn pairs at 4.52 Å and in all at 4.65 Å. The spins form alternating (1 −1 1) layers, 3.4 Å apart.", "This is the lowest state found from 16 collinear starts. The list's distances and energies, per Mn, are from rougher runs with fewer k-points, on the structure relaxed from parallel spins. With the two compared states relaxed and with the full k-points, this state lies 50 meV per Mn below parallel spins. The list leaves out further states, from −11.4 up."]}}